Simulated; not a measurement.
{"formula": "CuHg2AlTe4", "space_group": "Pmn2_1", "property": "point defect", "of": {"defect": "F on Te's site", "site": ["Te", "2a", 0, 0.1446, 0.6475]}, "method": {"name": "HSE06 supercell at one k-point, with the atoms held where r²SCAN+rVV10 left them after a search in PBEsol, and corrected for its size", "program": "VASP 6.6.1, with our DFT code for the band gap and the permittivities, our DFT code for the step to the valence-band top, and pydefect 0.10.1 for the correction", "known_error": "Twenty donors' levels were 0.13 eV from measured ones on average, but the eight deeper than 0.1 eV were 0.3 off and the worst 1.2. Any check of this hybrid's levels against measurement, here or in the notes, used r²SCAN's step from the supercell's highest filled level to the valence-band top. None was repeated with the hybrid's own step, which is used here. That step is calculated in our DFT code, and is taken to be the same in VASP. At its one k-point the perfect supercell has relaxed to a structure that differs by 0.06 Å (root mean square) from the crystal's own cell. The band edges are that cell's, and the supercell's may differ, so the levels' places in the gap are less sure."}, "notes": ["Only the nearest neighbours are listed, so longer bonds may be left out.", "The remaining notes are on the crystal's structure and ground state.", "The ground state's two gaps alone don't show whether spin–orbit coupling has inverted the bands.", "r²SCAN+rVV10 puts Cu's and Ag's filled d levels too high, so such a compound's gap is typically 0.6 to 1.1 eV too narrow, and can close.", "With spin–orbit coupling a gap in r²SCAN+rVV10 is usually too narrow, unless the bands are inverted, so it needn't be nearer the real one than the gap without."], "caution": "Some of these results are doubtful; see the notes after them.", "structure": {"cell": {"a": 8.758, "b": 7.67, "c": 7.291}, "sites": [["Cu", "2a", 0, 0.1577, 0], ["Hg", "4b", 0.2475, 0.3282, 0.4918], ["Al", "2a", 0, 0.8324, 0.4999], ["Te", "2a", 0, 0.1446, 0.6475], ["Te", "2a", 0, 0.8524, 0.1398], ["Te", "4b", 0.244, 0.3191, 0.1053]], "relaxed_in": "r²SCAN+rVV10", "starting_structure": "a calculated one from the Alexandria database"}, "values": {"host_band_gap_eV": 1.01, "stable_charges": [1, -1], "transition_levels": [{"charges": "+1/-1", "above_valence_band_eV": 0.63, "below_conduction_band_eV": 0.38}]}, "ground_state": {"method": "r²SCAN+rVV10", "program": "our DFT code", "energy_above_hull_meV_per_atom": 7, "magnetic_order": "none"}, "notes_on_the_results": {"notes": ["Charges from +1 to −3 were calculated, in a supercell of 48 atoms whose images lie 10.6 Å apart. There, at one mean-value k-point, away from Γ, VASP relaxed 25 defect structures with PBEsol, and then, with r²SCAN+rVV10, the best at each charge that the defect held. A relaxation stops, often at its first step in the second functional, once it is predicted to gain under 4 meV more in the first or 8 meV in the second, and that gain is counted. One that runs out of steps may have up to 50 meV left. The size correction (after Kumagai and Oba) uses a static permittivity of 13.6 to 15.5 by axis, from our DFT code's perturbation theory with r²SCAN. That functional gives this crystal a direct gap of only 0.54 eV, so the permittivity is a rough one, from a coarse k-mesh that avoids the points of high symmetry. Of three sites it is on the one that is lowest at a charge of +1, by 0.04 and 0.09 eV in PBEsol. Its other charges were started only there, and on another site its levels may differ.", "VASP then ran HSE06 on four of the defect's structures and on the perfect cell, with the atoms held. Those are the states that were stable in r²SCAN or might become so, and the hybrid hasn't tested any other charge. The valence-band top is the perfect cell's highest level, moved by HSE06's own step from its k-point to the true top, and the gap of 1.0 eV is HSE06's by our DFT code. These values leave out spin–orbit coupling, which narrows the ground state's gap by 0.19 eV. The step from the perfect cell's highest filled level to the valence-band top is 0.23 eV, by two HSE06 runs in our DFT code on r²SCAN+rVV10's structures: the perfect supercell at its one k-point, and the crystal's own cell on a k-mesh. Having only one k-point shifts that level, usually downwards through the exact exchange, and counting the step from it cancels that error.", "As the Fermi level rises through the gap, the defect's charge goes from +1 to −1. (+1/−1) lies 0.63 eV above the valence-band top and 0.38 eV below the conduction-band bottom. It takes more than one electron at once (negative U), and there the charge 0 lies 0.37 eV higher by a hydrogen-like estimate.", "Counting from the valence-band top, the study from r²SCAN+rVV10's energies, in the same gap, has (+1/−1) at 0.39 eV.", "At a charge of +1, it has 1 Al at 1.67 Å, where Te had 1 Cu at 2.57 Å, 1 Al at 2.62 Å and 2 Hg at 2.82 Å (of which 1 Cu is now 3.81 Å away and 2 Hg are now 3.60 to 3.70 Å away), and lies 0.9 Å off the site. At a charge of −1, it has 1 Al at 1.67 Å and 1 Hg at 2.73 Å, where Te had 1 Cu at 2.57 Å, 1 Al at 2.62 Å and 2 Hg at 2.82 Å (of which 1 Cu is now 3.76 Å away and 1 Hg is now 3.47 Å away), and lies 1.2 Å off the site, and one Hg atom has moved 2.7 Å off its site."]}, "run_times": {"this_property": ["Our DFT code, r²SCAN single point, 2 runs (16 atoms): 10 s (24 k-points) and 51 s (96 k-points) on 4 vCPUs.", "Our DFT code, r²SCAN single point with band energies, 2 runs (16 atoms): 12 s (54 k-points, bands at 4 k-points) and 19 s (48 k-points, bands at 74 k-points) on 16 vCPUs (Intel Xeon).", "Our DFT code, r²SCAN single point with band energies (16 atoms, 48 k-points, bands at 4 k-points): 52 s on 4 vCPUs (Intel Xeon Platinum 8488C).", "Our DFT code, HSE06 single point with band energies (16 atoms, 36 k-points, bands at 1 k-point): 3.7 min on 32 vCPUs (Intel Xeon).", "Our DFT code, HSE06 single point (16 atoms, 36 k-points): 1.9 min on 32 vCPUs (Intel Xeon).", "Our DFT code, r²SCAN DFPT permittivity and Born charges with their ground state (16 atoms, 3×3×3 k-mesh): 8.8 min on 16 vCPUs (AMD EPYC).", "Our DFT code, r²SCAN DFPT Γ-point phonons with their ground state (16 atoms, 3×3×3 k-mesh): 1.7 h on 16 vCPUs (AMD EPYC).", "pydefect, finite-size charge corrections, 29 runs: 2 to 5 s each on 4 vCPUs, summing to 87 s.", "Our DFT code, HSE06 single point of the perfect supercell for the step to the valence-band top (48 atoms, 1 k-point): 26 s on 16 vCPUs (Intel Xeon).", "Our DFT code, HSE06 single point with band edges for the step to the valence-band top (16 atoms, 48 k-points): 45 s on 16 vCPUs (Intel Xeon).", "Its runs, timed or not, include those on the perfect crystal, and the semilocal search for the defect's structures."]}}